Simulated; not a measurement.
{"formula": "NaRhZrO4", "space_group": "Imma", "property": "point defect", "of": {"defect": "Nb on Zr's site"}, "method": {"name": "r²SCAN supercell at one k-point, searched from several starting structures in PBEsol, relaxed in VASP, given its energies by single points in our DFT code, corrected for its size, and set against HSE06's band edges", "program": "VASP 6.6.1 for the supercells' structures, with our DFT code for their energies, our DFT code for the band edges and the permittivity, and pydefect 0.10.1 for the correction", "known_error": "Twenty donors' levels were 0.15 eV from measured ones on average, but the seven deeper than 0.1 eV were 0.4 off and the worst 1.4; formation energies were 0.5 eV off for Schottky and Frenkel pairs, nearly all in halides, and a like calculation of neutral oxygen vacancies was 0.8 eV off. All those tests but the oxygen vacancies' had VASP's energies for the supercells, and not our DFT code's. The cells weren't relaxed again in our DFT code, which would usually change the energies only slightly. A capture's relaxation and emission peak are more sensitive to that."}, "notes": ["Charges from +1 to −1 were calculated, in a supercell of 84 atoms whose images lie 10.7 Å apart. There, at one mean-value k-point, away from Γ, VASP relaxed 14 defect structures with PBEsol, and then, with r²SCAN, the best at each charge that the defect held. A relaxation stops, often at its first step in the second functional, once it is predicted to gain under 4 meV more in the first or 8 meV in the second, and that gain is counted. One that runs out of steps may have up to 50 meV left. The size correction (after Kumagai and Oba) uses a static permittivity of 17 to 20 by axis.", "Where Nb has a partly filled d or f shell, its levels are less sure, since r²SCAN misplaces such a shell.", "The remaining notes are on the crystal's structure and ground state.", "In our tests on compounds of Rh, Ir, Pd, Pt or Au with oxygen or a halogen, the gap in r²SCAN was typically 30 to 50% narrower than HSE06's, which may itself be too wide."], "caution": "Some of these results are doubtful; see the notes after them.", "structure": {"cell": {"a": 6.469, "b": 6.528, "c": 8.451}, "sites": [["Na", "4e", 0, 0.25, 0.6178], ["Rh", "4c", 0.25, 0.25, 0.25], ["Zr", "4a", 0, 0, 0], ["O", "8h", 0, 0.0485, 0.2469], ["O", "8i", 0.2067, 0.25, 0.0043]], "relaxed_in": "r²SCAN", "starting_structure": "a calculated one from the Alexandria database"}, "values": {"host_band_gap_eV": 3.08, "stable_charges": [1, 0, -1], "transition_levels": [{"charges": "+1/0", "above_valence_band_eV": 1.94, "below_conduction_band_eV": 1.14}, {"charges": "0/-1", "above_valence_band_eV": 2.17, "below_conduction_band_eV": 0.91}], "formation_energy_with_fermi_level_at_valence_band_top_eV": {"+1": -0.86, "0": 1.07, "-1": 3.25}, "formation_energy_with_fermi_level_in_mid_gap_eV": 0.68, "growth_for_these_energies": {"favours_the_defect": "most", "chemical_potentials_from_elements_at_0_K_eV": {"Nb": -6.78, "Zr": -8.17}, "in_equilibrium_with": ["the phases into which the crystal would decompose, in its place", "elemental Rh", "solid ZrO₂ from the Materials Project", "solid NaRhO₂ from the Materials Project", "solid NaNbO₃ from the Materials Project", "solid NaRh₂O₄ from the Materials Project"]}, "unpaired_electrons": {"+1": 0, "0": 1, "-1": 0}, "capture_of_a_carrier": {"charge_before": 0, "captures": "hole", "zero_phonon_line_eV": 1.94, "relaxation_energy_eV": null, "mean_phonon_energy_meV": null, "huang_rhys_factor": null, "classical_barrier_to_nonradiative_capture_eV": null, "emission_peak_if_radiative_eV": null, "emission_width_at_300_K_eV": null}}, "ground_state": {"method": "r²SCAN", "program": "our DFT code", "energy_above_hull_meV_per_atom": 107, "magnetic_order": "none"}, "notes_on_the_results": {"notes": ["Aligned by the mean electrostatic potential, HSE06's valence-band top lies 1.02 eV below r²SCAN's, and its conduction-band bottom 0.56 eV above r²SCAN's, whose gap is 1.50 eV with the supercell's settings. Unless it is said below, a deep level stays put while those edges move, so its depth changes by that edge's shift.", "The formation energies and levels are from single points in our DFT code with r²SCAN, at the same k-point, on the structures that VASP relaxed: the perfect cell's and the defect's at charges of +1, 0 and −1. The elements' energies are our DFT code's too, as the chemical potentials are. The structures, the spins, the orbitals that decide which states count and the relaxation that follows a capture are VASP's. So are r²SCAN's own gap and band edges above, and the energy by which the perfect crystal traps a carrier, which therefore compares only roughly with the energies here.", "At a charge of +1, it has 6 O at 1.99 to 2.09 Å, where Zr had 6 O at 2.11 Å. At a charge of 0, with one unpaired electron and 76% of the atoms' spin on one Rh, it has 6 O at 1.94 to 2.13 Å, where Zr had 6 O at 2.11 Å. At a charge of −1, it has 6 O at 1.92 to 2.19 Å, where Zr had 6 O at 2.11 Å, and one O atom has moved 0.9 Å off its site.", "These energies put the crystal 107 meV per atom above its competing phases of other formulas, so it is taken as level with them, which narrows the chemical potentials' range or fixes them.", "At a charge of 0 the defect can capture a hole from the valence-band top, which frees 1.94 eV. The energy that the atoms then give to phonons is uncertain, since before they move the captured carrier may lie partly in a band, so it isn't given, and nor is what follows from it. Any error in HSE06's gap passes into these energies. Transitions within Nb's own d or f shells weren't calculated. The hole is taken from its band's edge, though by this method it first traps itself in this crystal, by 0.28 eV, which would lower the zero-phonon line by as much.", "O₂ is taken as no richer than at 1000 K and 1 bar, and all else is at 0 K. With the Fermi level less than 0.86 eV above the valence-band top its energy is below zero, so it would form until it had pushed the Fermi level back. No growth is in equilibrium with so unstable a crystal. Its own atoms' chemical potentials are on average 0.11 eV higher than those that are used, and one element's may be many times that, which would shift the formation energies, but not the levels.", "By this method, the last electron at a charge of −1 is bound hardly more deeply, if at all, than one that traps itself in the perfect crystal, which gains at least 0.78 eV with its self-interaction avoided. So it may belong or pass to the host, and that charge may not be stable. The charge 0 is stable by only 0.12 eV, which is within this method's error, so it may not be stable at all. Each charge's spin was chosen at a k-point that splits degenerate levels, and in PBEsol unless another came close there, so a higher one may be the true one. Only the nearest neighbours are listed, so longer bonds may be left out. In such a compound of Rh, HSE06's gap may be too wide as well as too narrow, and the levels' depths err with it. The edges' error also passes into the formation energies of charged states, and of those with a shallow or localised carrier."]}, "run_times": {"this_property": ["Our DFT code, r²SCAN single point (14 atoms, 4×4×4 k-mesh): 6 s on 4 vCPUs (Intel Xeon).", "Our DFT code, HSE06 single point with band energies (14 atoms, 4×4×4 k-mesh, bands at 4 k-points): 80 s on 16 vCPUs (Intel Xeon).", "Our DFT code, r²SCAN single point with band energies (14 atoms, 5×5×5 k-mesh, bands at 4 k-points): 10 s on 4 vCPUs (Intel Xeon).", "Our DFT code, r²SCAN DFPT Γ-point phonons, permittivity and Born charges with their ground state (14 atoms, 96 k-points, further k-points of its own for the field's response): 65 s on 16 vCPUs (Intel Xeon).", "pydefect, finite-size charge corrections, 15 runs: 2 to 3 s each on 4 vCPUs (AMD EPYC), summing to 40 s.", "Our DFT code, r²SCAN single point, 4 runs (84 atoms, 1 k-point): from 17 s (charged cell) to 94 s (spin-polarised) on 4 vCPUs (Intel Xeon), summing to 4.0 min.", "Its runs, timed or not, include those on the perfect crystal, and any on an element, but not those behind its hull of competing phases."]}}